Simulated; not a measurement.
{"material": "amorphous Si₈₂Zr₁₈ oxynitride with 82% N", "family": "silicate glasses and oxynitrides", "design": {"base": "Si", "second": "Zr", "second_percent": 18, "third": null, "third_percent": 0, "fourth": null, "fourth_percent": 0, "nitrogen": 82}, "nominal_atomic_percent": {"N": 48.09, "O": 10.56, "Si": 33.91, "Zr": 7.44}, "method": "The learned potential PET-MAD-S 1.6 cooled 6 melts of about 101 atoms (starting temperature 3600 to 4000 K) at 79 to 88 K/ps, with its pressure corrected to DFT's, to 45% of their starting temperature, and then to 300 K in a few ps. r²SCAN+rVV10 then relaxed each glass's atoms and volume at 0 K. Springs kept the hot anions from pairing. So fast a quench leaves more disorder than a real glass has, and the composition may really crystallise or unmix. VASP then calculated the cells in r²SCAN+rVV10 at one k-point, without spin. A cell counts as relaxed if no force is over 0.15 eV/Å. A learned potential proposes how the ions follow a strain or a field, and directions in which it slides are pinned. That can leave one cell's modulus a fifth too high. The moduli are Voigt's averages, an upper bound. Neighbours are counted within 1.32 times the cation's usual distance to its three nearest anions, and their means are over the cations. The mean bond length averages each kind of bond's median. The formation energy is from the elements' crystals and molecules, whose runs had their own cutoff and k-meshes, with no correction. The electrons' responses are plain r²SCAN's. The spectrum is of independent electrons on a finer mesh, with the empty bands raised by HSE06's shift. Tauc's line is fitted where α is 30,000 to 200,000 per cm, and no gap is given where it ends well below the cells' lowest transitions. The index is at 633 nm, from ε∞ in a finite field, with that spectrum's dispersion.", "check_against_measurements": {"summary": "Against measurements on dense films and bulk glasses of oxides and oxynitrides, this method's mean error, and its root-mean-square error in a change, were: density 1% low and 5% (45 cases); Young's modulus 18% low and 21% (29 cases); index 1% high and 3% (34 cases); dielectric constant κ 3% low and 37% (76 cases); Tauc gap 13% low and 23% (31 cases, and 1 with no value). Over amorphous materials of all sorts, they were 1% high and 2% for 50 bond lengths, and 1% high and 13% for 53 coordination numbers. No formation energy or thermal conductivity was compared.", "properties": {"density": {"bar": "met", "least_change_taken_as_resolved": "12%"}, "Young's modulus": {"bar": "missed, with an error in a change of 21% (23% among films), against a bar of 11% and 64% for predicting no change", "least_change_taken_as_resolved": "26%"}, "refractive index": {"bar": "missed, with an error in a change of 4.1% among films, against a bar of 3.5% and 19% for predicting no change", "least_change_taken_as_resolved": "7%"}, "dielectric constant κ": {"bar": "missed, with an error in a change of 37% (45% among films), against a bar of 15% and 90% for predicting no change", "least_change_taken_as_resolved": "45%"}, "Tauc gap": {"bar": "missed, with an error in a change of 23%, against a bar of 9% and 39% for predicting no change", "least_change_taken_as_resolved": "26%"}, "mean bond length": {"bar": "missed, with an error in a change of 2.7% among films, against a bar of 2% and 22% for predicting no change", "least_change_taken_as_resolved": "4%"}, "mean coordination number": {"bar": "missed, with an error in a change of 13% (15% among films), against a bar of 10% and 69% for predicting no change", "least_change_taken_as_resolved": "17%"}}}, "density_g_per_cm3": {"mean": 3.47, "standard_error": 0.031, "cells": 6}, "youngs_modulus_gpa": {"mean": 194.541, "standard_error": 4.544, "cells": 6}, "refractive_index": {"mean": 2.104, "standard_error": 0.011, "cells": 4}, "static_dielectric_constant": {"mean": 10.235, "standard_error": 0.181, "cells": 4}, "tauc_gap_ev": {"mean": 3.575, "standard_error": 0.072, "cells": 4}, "mean_coordination": {"mean": 4.283, "standard_error": 0.026, "cells": 6}, "mean_bond_length_angstrom": {"mean": 1.826, "standard_error": 0.006, "cells": 6}, "formation_energy_ev_per_atom": {"mean": -1.481, "standard_error": 0.01, "cells": 6}, "reuss_lower_bound_on_youngs_modulus_gpa": 183.889, "neighbours": {"N": {"Si": {"number": 2.459, "median_distance_angstrom": 1.735}, "Zr": {"number": 0.699, "median_distance_angstrom": 2.165}}, "O": {"Si": {"number": 1.703, "median_distance_angstrom": 1.647}, "Zr": {"number": 0.688, "median_distance_angstrom": 2.18}}, "Si": {"N": {"number": 3.485, "median_distance_angstrom": 1.735}, "O": {"number": 0.529, "median_distance_angstrom": 1.647}}, "Zr": {"N": {"number": 4.533, "median_distance_angstrom": 2.165}, "O": {"number": 0.978, "median_distance_angstrom": 2.18}}}, "spectrum": {"note": "Near and below the gap it includes the defect states that so fast a quench leaves.", "photon_energy_ev": [2.6, 3.1, 3.6, 4.1, 4.6, 5.1, 5.6, 6.1, 6.6], "epsilon_2": [0.0, 0.007, 0.041, 0.256, 0.769, 1.38, 1.987, 2.366, 2.761]}, "notes_on_the_results": {"remarks": ["HSE06's highest filled and lowest empty levels at Γ, which may be a defect's, lie 3.07, 3.88, 3.53, 3.69 eV apart in the cells. It puts the six levels on each side of the gap 0.94 eV further apart, on average, than r²SCAN does.", "Tauc's line is fitted to the cells' mean r²SCAN spectrum of independent electrons, raised by that much, where α is 30,000 to 200,000 cm⁻¹. α first reaches 10,000 cm⁻¹ at 3.90 eV and 100,000 cm⁻¹ at 4.80 eV.", "The cells' own indices are 2.104, 2.100, 2.132, 2.080, and those cells' mean density is 3.466 g/cm³."]}, "run_times": ["melt and quench on the learned potential PET-MAD-S 1.6 (with VASP's single points, to correct its pressure), 6 runs (97 to 104 atoms): 6,626 to 8,564 s each on 4 vCPUs (AMD EPYC).", "r²SCAN+rVV10 relaxation in VASP, 6 runs (97 to 104 atoms): 256 to 514 s each on 16 vCPUs (AMD EPYC, Intel Xeon).", "r²SCAN response to a field in VASP, 4 runs (97 to 104 atoms): 953 to 1,947 s each on 16 vCPUs (AMD EPYC).", "r²SCAN+rVV10 force constants in VASP, 4 runs (97 to 104 atoms): 361 to 1,047 s each on 16 vCPUs (AMD EPYC, Intel Xeon).", "r²SCAN+rVV10 elastic constants in VASP, 6 runs (97 to 104 atoms): 474 to 1,023 s each on 16 vCPUs (AMD EPYC, Intel Xeon).", "HSE06 levels in VASP, 4 runs (97 to 104 atoms): 101 to 198 s each on 16 vCPUs (AMD EPYC, Intel Xeon).", "r²SCAN optical spectrum in VASP, 4 runs (97 to 104 atoms): 462 to 660 s each on 16 vCPUs (AMD EPYC, Intel Xeon)."]}